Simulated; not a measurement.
{"formula": "Li4P2S6", "space_group": "P-3m1", "property": "point defect", "of": {"defect": "interstitial H"}, "method": {"name": "DD-RSH-CAM supercell at one k-point, with the atoms held where r²SCAN left them after a search in PBEsol, and corrected for its size", "program": "VASP 6.6.1, with our DFT code for the band gap and the permittivities, and pydefect 0.10.1 for the correction", "known_error": "Hydrogen's levels were 0.13 eV from measured ones on average in eight semiconductors, though in wide gaps it came out deep where a shallow state is also seen."}, "notes": ["Charges from +1 to −3 were calculated, in a supercell of 72 atoms whose images lie 10.5 Å apart. There, at one mean-value k-point, away from Γ, VASP relaxed 19 defect structures with PBEsol, and then, with r²SCAN, the best at each charge that the defect held. A relaxation stops, often at its first step in the second functional, once it is predicted to gain under 4 meV more in the first or 8 meV in the second, and that gain is counted. One that runs out of steps may have up to 50 meV left. The size correction (after Kumagai and Oba) uses a static permittivity of 9.2 to 11.3 by axis.", "The study in r²SCAN has these doubts. A charge more negative than −1 would be unusual for this defect, and isn't counted. Its last electrons may be trapped on the host's atoms beside it. Whether a charge more negative than −1 is stable isn't known, since that turns on an energy that this method can't give. The hybrid ran only on its structures, so a level beside a charge of −2 isn't settled here either.", "Only its likeliest places were calculated, so a lower one may have been missed. Only the nearest neighbours are listed, so longer bonds may be left out.", "The remaining notes are on the crystal's structure and ground state.", "The gap in r²SCAN is typically 20 to 30% too narrow, by our tests."], "caution": "Some of these results are doubtful; see the notes after them.", "structure": {"cell": {"a": 10.541, "c": 6.608}, "sites": [["Li", "6g", 0.3331, 0, 0], ["Li", "6h", 0.3335, 0, 0.5], ["P", "2c", 0, 0, 0.3302], ["P", "2d", "1/3", "2/3", 0.1654], ["P", "2d", "1/3", "2/3", 0.8239], ["S", "6i", 0.1082, 0.8918, 0.7412], ["S", "6i", 0.2253, 0.7747, 0.2392], ["S", "6i", 0.4416, 0.5584, 0.7534]], "relaxed_in": "r²SCAN", "starting_structure": "a calculated one from the Materials Cloud three-dimensional crystals database, as copied in the data set Massive Atomic Diversity"}, "values": {"host_band_gap_eV": 4.42, "stable_charges": [1, -1], "further_charges_may_be_stable": true, "transition_levels": [{"charges": "+1/-1", "above_valence_band_eV": 2.23, "below_conduction_band_eV": 2.19}]}, "ground_state": {"method": "r²SCAN", "program": "our DFT code", "energy_above_hull_meV_per_atom": 0, "magnetic_order": "none"}, "notes_on_the_results": {"notes": ["VASP then ran DD-RSH-CAM on five of the defect's structures and on the perfect cell, with the atoms held. Those are the states that were stable in r²SCAN or might become so, and the hybrid hasn't tested any other charge. The valence-band top is the perfect cell's highest level, moved by r²SCAN's step from its k-point to the true top, and the gap of 4.4 eV is DD-RSH-CAM's by our DFT code. DD-RSH-CAM's share of exact exchange falls from 100% at short range to 20% at long range, which is the inverse of the crystal's electronic permittivity, and is half way between at 0.4 Å.", "As the Fermi level rises through the gap, the defect's charge seems to go from +1 to −1, then −2, then −3. (+1/−1) lies 2.23 eV above the valence-band top and 2.19 eV below the conduction-band bottom. It takes more than one electron at once (negative U), and there the charge 0 lies 0.27 eV higher. (−1/−2) isn't settled, and came out 4.31 eV above the valence-band top and 0.11 eV below the conduction-band bottom. (−2/−3) isn't settled, and came out 4.38 eV above the valence-band top and 0.04 eV below the conduction-band bottom.", "Counting from the valence-band top, the study from r²SCAN's energies, in HSE06's gap of 3.7 eV, has (+1/−1) at 1.73 eV; (−1/−2) at 3.70 eV. That puts (+1/−1) 2.00 eV and (−1/−2) 0.02 eV below HSE06's conduction-band bottom. Not all of that study's levels are settled.", "At a charge of +1, it has 1 S at 1.39 Å. At a charge of −1, it has 1 P at 1.39 Å. At a charge of −2, with one unpaired electron and 78% of the atoms' spin on one P and three S, it has 1 P at 1.46 Å. At a charge of −3, it has 2 P at 1.53 to 1.83 Å.", "That near the conduction-band bottom, and at so high a charge, (−1/−2) and (−2/−3) may not lie in the gap at all, given the error of the correction for the cell's size.", "The remaining notes are on the crystal's structure and ground state.", "Learned potentials relaxed some other structures of this formula and put them higher, and DFT didn't calculate them, so one may still be lower."]}, "run_times": {"this_property": ["Our DFT code, r²SCAN DFPT permittivity and Born charges with their ground state (36 atoms, 18 k-points, further k-points of its own for the field's response): 36 s on 16 vCPUs (AMD EPYC).", "Our DFT code, RPA@r²SCAN dielectric matrix at one q-point with its ground state (36 atoms, 2 k-points, 2,653 empty bands, 100 eV screening cutoff): 5.5 min on 16 vCPUs (Intel Xeon).", "Our DFT code, DD-RSH-CAM single point (36 atoms, 9 k-points): 69 s on 16 vCPUs (Intel Xeon).", "Our DFT code, DD-RSH-CAM's screened stand-in single point with band energies (36 atoms, 9 k-points, bands at 2 k-points): 2.0 min on 16 vCPUs (Intel Xeon).", "Our DFT code, r²SCAN single point (36 atoms, 18 k-points): 13 s on 4 vCPUs (Intel Xeon).", "Our DFT code, HSE06 single point with band energies (36 atoms, 9 k-points, bands at 2 k-points): 2.0 min on 16 vCPUs (Intel Xeon).", "Our DFT code, r²SCAN single point with band energies (36 atoms, 36 k-points, bands at 4 k-points): 13 s on 16 vCPUs (AMD EPYC).", "Our DFT code, r²SCAN DFPT Γ-point phonons, permittivity and Born charges with their ground state (36 atoms, 18 k-points, further k-points of its own for the field's response): 63 s on 16 vCPUs (Intel Xeon).", "pydefect, finite-size charge corrections, 25 runs: 1 to 3 s each on 4 vCPUs (AMD EPYC), summing to 50 s.", "Its runs, timed or not, include those on the perfect crystal, and the semilocal search for the defect's structures."]}}